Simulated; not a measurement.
{"formula": "C8H34Al2N6O16P4", "space_group": "P-1", "property": "band gap", "method": {"name": "HSE06, without phonons or spin–orbit coupling, but for the values that name the coupling", "program": "dft"}, "notes": ["Coordinates of k are in the reciprocal axes of the conventional cell."], "structure": {"cell": {"a": 8.529, "b": 8.926, "c": 9.163, "alpha": 97.94, "beta": 116.45, "gamma": 99.35}, "sites": [["N", "2i", 0.0535, 0.2362, 0.0335], ["N", "2i", 0.2035, 0.083, 0.478], ["N", "2i", 0.2311, 0.643, 0.4546], ["H", "2i", -0.0018, 0.4492, 0.0959], ["H", "2i", 0.017, 0.1154, 0.6504], ["H", "2i", 0.0336, 0.3364, 0.244], ["H", "2i", 0.0796, 0.8255, 0.0317], ["H", "2i", 0.075, 0.934, 0.6565], ["H", "2i", 0.0906, 0.2716, 0.9468], ["H", "2i", 0.0981, 0.6463, 0.3782], ["H", "2i", 0.128, 0.1593, 0.0909], ["H", "2i", 0.2282, 0.0672, 0.3752], ["H", "2i", 0.2213, 0.2025, 0.5222], ["H", "2i", 0.2255, 0.546, 0.5072], ["H", "2i", 0.2945, 0.0374, 0.5699], ["H", "2i", 0.2722, 0.7021, 0.2586], ["H", "2i", 0.299, 0.7446, 0.5505], ["H", "2i", 0.3364, 0.4657, 0.1678], ["H", "2i", 0.357, 0.3951, 0.3435], ["H", "2i", 0.4653, 0.6772, 0.4262], ["Al", "2i", 0.4703, 0.7448, 0.001], ["C", "2i", 0.0136, 0.0024, 0.4239], ["C", "2i", 0.0823, 0.3751, 0.1602], ["C", "2i", 0.2821, 0.461, 0.2555], ["C", "2i", 0.3199, 0.6289, 0.3474], ["P", "2i", 0.2541, 0.4193, 0.7553], ["P", "2i", 0.3911, 0.0253, 0.1598], ["O", "2i", 0.1058, 0.36, 0.7978], ["O", "2i", 0.1908, 0.381, 0.5676], ["O", "2i", 0.2364, 0.0354, 0.1986], ["O", "2i", 0.3253, 0.5999, 0.8201], ["O", "2i", 0.3459, 0.8517, 0.0625], ["O", "2i", 0.3777, 0.1288, 0.0329], ["O", "2i", 0.4152, 0.3447, 0.8404], ["O", "2i", 0.4219, 0.9279, 0.6894]], "relaxed_in": "r²SCAN+rVV10", "starting_structure": "a measured one from the Crystallography Open Database"}, "values": {"band_gap_eV": 7.16, "gap_type": "indirect", "valence_top_at": "zone-boundary point k = (0, 0.5, 0)", "conduction_bottom_at": "Γ", "least_direct_gap_eV": 7.2, "least_direct_gap_at": "Γ", "band_gap_with_spin_orbit_eV": 7.16}, "ground_state": {"method": "r²SCAN+rVV10", "program": "dft", "energy_above_hull_meV_per_atom": 52, "band_gap_eV": 5.89, "magnetic_order": "none"}, "notes_on_the_results": {"notes": ["Spin–orbit coupling doesn't change the gap in r²SCAN on this structure, and so is taken not to change HSE06's."], "on_the_method": {"known_error": "In our tests on 19 crystals other than halides to which it gave over 6 eV, HSE06 missed the measured gap, mostly an edge of absorption, by 0.65 eV on average, and was usually too narrow."}}, "run_times": {"this_property": ["HSE06 single point with band energies (70 atoms, 12 k-points, bands at 6 k-points): 33 s on 32 vCPUs (AMD EPYC).", "r²SCAN single point, 2 runs (70 atoms): 12 s (3×3×3 k-mesh) and 36 s (72 k-points) on 16 vCPUs (AMD EPYC).", "r²SCAN single point with band energies, 2 runs (70 atoms, 3×3×3 k-mesh): 16 s (bands at 14 k-points) and 34 s (bands at 77 k-points) on 16 vCPUs (AMD EPYC).", "r²SCAN+SOC single point with band energies (70 atoms, 3×3×3 k-mesh, with a search for the band edges over many further k-points): 45 s on 16 vCPUs (AMD EPYC).", "Together these used 56 vCPU-minutes.", "Of these, the runs added for a study of the band edges with spin–orbit coupling (methods run: r²SCAN, r²SCAN+SOC) used 38 vCPU-minutes.", "A calculation may also rest on runs that weren't added for it."]}}